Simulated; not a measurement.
{"formula": "SrHfO3", "space_group": "R-3c", "property": "band gap", "method": {"name": "HSE06, without phonons or spin–orbit coupling, but for the values that name the coupling", "program": "dft"}, "notes": ["The change that spin–orbit coupling makes to the gap is from HSE06 made self-consistent with it.", "Coordinates of k are in the reciprocal axes of the conventional cell."], "values": {"band_gap_eV": 5.77, "gap_type": "indirect, but nearly direct", "valence_top_at": "zone-boundary point k = (0, 0.5, 1)", "conduction_bottom_at": "Γ", "least_direct_gap_eV": 5.79, "least_direct_gap_at": "Γ", "band_gap_with_spin_orbit_eV": 5.7, "gap_type_with_spin_orbit": "direct, or nearly so", "least_direct_gap_with_spin_orbit_eV": 5.7}, "measured": ["Measured on SrHfO3 (cubic perovskite, Pm-3m): band gap 6.1 eV.", "Measured on SrHfO3 (Pnma): band gap 6.1 eV (film, spectroscopic ellipsometry)."], "structure": {"cell": {"a": 5.8, "c": 14.106}, "sites": [["Sr", "6a", 0, 0, 0.25], ["Hf", "6b", 0, 0, 0], ["O", "18e", 0.4371, 0, 0.25]], "relaxed_in": "r²SCAN", "starting_structure": "a calculated one from the Open Quantum Materials Database"}, "ground_state": {"method": "r²SCAN", "program": "dft", "energy_above_hull_meV_per_atom": 0, "band_gap_eV": 4.72, "band_gap_with_spin_orbit_eV": 4.62, "magnetic_order": "none"}, "notes_on_the_results": {"on_the_method": {"known_error": "In our tests on crystals other than halides to which it gave 4 to 6 eV, HSE06 missed 14 measured band gaps by 0.4 eV on average, nearly always too narrow, and 28 edges of absorption by as much, either way."}}, "run_times": {"this_property": ["HSE06 single point with band energies, 2 runs (10 atoms): 10 s (3×3×3 k-mesh, bands at 1 k-point) and 12 s (50 k-points, bands at 3 k-points) on 16 vCPUs (AMD EPYC).", "HSE06+SOC single point with band energies (10 atoms, 3×3×3 k-mesh, bands at 1 k-point): 1.8 min on 16 vCPUs (AMD EPYC).", "Together these used 35 vCPU-minutes."]}}